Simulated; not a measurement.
{"fragment": "HCO", "formula": "CHO", "covered_by": "acac*, 4 in the cell, or 2.3 a nm²", "abbreviations": {"acac": "acetylacetonate, C5H7O2"}, "face": "Mo(110)", "about": "Part of a network of reactions for the thermal atomic layer deposition of Mo on itself. The slab was cut from the crystal at rev-vdW-DF2's lattice (a = 3.149 Å), and is 6.7 Å thick, with its lowest 50% of atoms held. In rev-vdW-DF2's tests of this slab with Cl, CO and an adatom, a finer k-mesh than the energies' moved an energy of adsorption by up to 0.03 eV (1.5%), a wider cell (where the site was the same) by 0.02 eV (0.8%), and more held layers by 0.02 eV (0.9%), where the percentages are of those energies' mean size. ", "method": "Plane-wave PAW DFT in our DFT code. rev-vdW-DF2 made the structures and vibrations, from starts that learned potentials proposed, and r²SCAN+rVV10, optB88-vdW and RPBE are single points on those structures. optB88-vdW is close kin to rev-vdW-DF2, so their agreement shows little. RPBE has no dispersion, so it binds large fragments too weakly, to the slab and to each other. A star marks what is adsorbed. Energies are electronic, with no zero-point energy unless they say so. PET-MAD ran with D3 dispersion. The slab is Mo100, with its lowest 50 atoms held, in a cell of 1.75 nm² by 25 Å, with a dipole correction. Its k-mesh is 2×2 shifted for structures and 3×3 for energies, which are extrapolated from a Gaussian smearing of 0.2 eV. Each energy had a search for lower electronic states. rev-vdW-DF2's also tested for a magnet, and the other methods have spin only where it found one. In a bond or a structure the slab's atoms are marked (s) and the layer's (l), and z is from the slab's highest atom under the layer alone. Atoms count as bonded within 1.22 times the sum of their covalent radii plus 0.1 Å, and hollows of different stacking aren't told apart. Wavenumbers are with the slab held still, so by the reduced mass the stretch of a bond to one of its atoms is too low, by up to about half where that atom is much the lighter. The layer is held still too, so the stretch of a heavy atom's bond to one of its light atoms can be several times too low. The layer's copies are spectators, and whatever the equation names is added to them. Every structure has that same count, which stay whole on the slab but are arranged anew, and its energy is taken against the layer alone, as its own search arranged it, which needn't be the lowest way. What is added can squeeze the spectators into the rest of a small cell, which can cost more than on a wide face at this coverage. Only a metal atom that is added, bare or in a complex, may bond to spectators, and not if one of its ligands is their like. Any other bond to one counts as another species, and so as another step. Whether such a layer would form, or last at a process's temperature, isn't tested here.", "the_layer_alone_in_rev-vdW-DF2": {"copies_by_their_bonds": {"C to 1 Mo (×2); C to 2 Mo; O to 2 Mo (×2)": 3, "C to 2 Mo (×3); O to 2 Mo; O to 3 Mo": 1}}, "known_errors": ["Against 9 binding energies of H, O and small molecules on Ru, Rh and Ir, derived from measurements, the mean absolute error was 0.33 eV (29% of the mean size) in rev-vdW-DF2, 0.49 (43%) in r²SCAN+rVV10, 0.33 (29%) in optB88-vdW and 0.29 (25%) in RPBE. In rev-vdW-DF2, all of them were too strong. RPBE's error is mostly that of NH₃ and two alkanes, which it binds too weakly or not at all. In rev-vdW-DF2, 7 differences between them of over 0.2 eV (0.61 on average) were 25% off, and 100% had the right sign. So rev-vdW-DF2 missed our pass mark (0.2 eV and 25%, with differences under 50% off and 85% right in sign). Trends between faces are barely tested. No measured case had a halogen, a precursor or a large ligand, or was on Mo or a compound.", "That check is of clean faces. Among spectators only two values were checked, water's binding among O on Ru and CO's barrier to burning among O on Rh (with 0.44 of a layer, against the measured 0.5), and the mean absolute error was 0.18 eV (20% of the mean size) in rev-vdW-DF2, 0.33 (37%) in r²SCAN+rVV10, 0.18 (21%) in optB88-vdW and 0.27 (30%) in RPBE. These are too few for a pass.", "A lower arrangement may exist. A fragment that is no step's reactant has seldom had such a start.", "Of 161 random states and tops on covered faces, a search twice as long from another seed found one lower by over 0.1 eV for 29 (18%), by 1.12 eV at most, and only a higher one for 25. It found one for 1 of the 2 that had none.", "In 14 random cases with no spin in the narrower cells, VASP's r²SCAN+rVV10 gave the saddles' heights over their two ends within 0.008 eV of this program's on average (1.0% of their mean size), and 0.04 eV at worst."], "search": "The learned potential PET-MAD relaxed 73 starts, and then 32 changes to the lowest. Some were set aside, as it broke up (3 starts); it bonded to a spectator (1 start). Another learned potential relaxed the lowest again. DFT relaxed 4 of the proposed structures.", "reaction": "CH4(g) + H2O(g) → HCO* + 2.5 H2(g)", "its_energy_eV": {"covered": {"rev-vdW-DF2": 0.56, "r²SCAN+rVV10": 0.7, "optB88-vdW": 0.48, "RPBE": 1.52, "range": "1.04 eV, 128% of their mean size (0.22 eV without RPBE)", "signs": "agree"}, "clean": {"rev-vdW-DF2": 0.19, "r²SCAN+rVV10": 0.25, "optB88-vdW": 0.16, "RPBE": 0.96}}, "rise_from_the_clean_face_eV": {"rev-vdW-DF2": 0.37, "r²SCAN+rVV10": 0.45, "optB88-vdW": 0.33, "RPBE": 0.56, "range": "0.23 eV, 54% of their mean size (0.12 eV without RPBE)", "signs": "agree"}, "in_rev-vdW-DF2": {"bonded": "C to 3 Mo; O to 2 Mo", "bonded_on_the_clean_face": "C to 3 Mo; O to 2 Mo", "bonds_to_the_slab_Å": {"C1–Mo(s)": [2.12, 2.33, 2.48], "O3–Mo(s)": [2.11, 2.13]}, "own_bonds_Å": {"C1–H2": 1.1, "C1–O3": 1.41}, "bader_charge_e": -1.13, "bader_charges_e": {"C1": -0.13, "H2": 0.05, "O3": -1.05}, "work_function_eV": {"the_layer_alone": 3.74, "with_it": 3.8}, "wavenumbers_cm-1": "183 293 362 423 497 685 907 1176 2945", "to_the_nearest_spectators_Å": ["H2–H(l) 2.16", "O3–H(l) 2.66", "O3–O(l) 2.92"], "structure_Å": "C1 0.00 0.00 1.44; H2 0.41 -0.36 2.40; O3 -0.49 1.32 1.57; Mo(s) -0.96 -1.02 -0.15; Mo(s) 1.73 -1.01 -0.02; Mo(s) 0.94 1.60 0.02; Mo(s) -1.81 1.65 -0.05; H(l) 2.44 0.03 3.00; H(l) -2.77 1.85 2.84; O(l) 2.34 2.02 1.65"}, "notes": ["Some of the clean face's values are from a cell of another width."], "run_times": ["a search for a fragment's layers with the learned potential PET-MAD (212 atoms): 4,289 s on 16 vCPUs (AMD EPYC).", "anneals by molecular dynamics, and relaxations with a learned potential, and not DFT (156 atoms): 136 s on one shared H100.", "relaxations with a learned potential, and not DFT, 2 runs (156 to 159 atoms): 1 to 3 s each on one shared H100.", "rev-vdW-DF2 relaxation of a slab in our DFT code, 9 runs (156 to 159 atoms): 442 to 1,261 s each on 16 vCPUs (AMD EPYC, Intel Xeon).", "a run of our DFT code that needed more memory, 4 runs (156 to 159 atoms): 243 to 345 s each on 16 vCPUs (AMD EPYC).", "rev-vdW-DF2 single point on a slab in our DFT code, with a search for lower electronic states, 4 runs (156 to 159 atoms): 326 to 485 s each on 32 vCPUs (AMD EPYC).", "a search for a fragment's poses with the learned potential PET-MAD (103 atoms): 127 s on 16 vCPUs (Intel Xeon).", "a search for a fragment's poses among spectators with the learned potential PET-MAD (159 atoms): 723 s on 16 vCPUs (AMD EPYC).", "r²SCAN+rVV10 single point on a slab in our DFT code, with a search for lower electronic states, 2 runs (156 to 159 atoms): 420 to 485 s each on 16 vCPUs (AMD EPYC, Intel Xeon).", "optB88-vdW single point on a slab in our DFT code, with a search for lower electronic states, 2 runs (156 to 159 atoms): 174 to 179 s each on 16 vCPUs (AMD EPYC, Intel Xeon).", "RPBE single point on a slab in our DFT code, with a search for lower electronic states, 2 runs (156 to 159 atoms): 91 to 149 s each on 16 vCPUs (AMD EPYC).", "rev-vdW-DF2 single point on a slab in our DFT code, with a search for lower electronic states (156 atoms): 78 s on 16 vCPUs (AMD EPYC).", "rev-vdW-DF2 force constants of an adsorbate by finite differences in our DFT code (159 atoms): 2,752 s on 16 vCPUs (Intel Xeon)."]}